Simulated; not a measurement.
{"molecule": "MnI2", "what": "The cross section and rate for the ionisation of manganese diiodide by electrons, with its polarisability, in the gas", "formula": "I2Mn", "about": "Each species is calculated as one molecule in vacuum, in its lowest form found. Molecules are chosen to fill series, and some have never been made.", "series": ["The ions of MI2, in the gas", "The ions of MnX2, in the gas", "The ions of MnIₙ, in the gas"], "method": {"structure": "The lowest form found of the neutral, a sextet, from starts that the learned potential OrbMol-v2 proposed. It was relaxed in ωB97X-D3(BJ), in PySCF.", "cross_section": "The binary-encounter-Bethe (BEB) model of Kim and Rudd (Phys. Rev. A 50, 3954), a formula with no fitted constant, on the binding and kinetic energies of Hartree–Fock orbitals from PySCF 2.15.1. Those are in def2-TZVP. The level with the largest share (78%) of the orbital that ωB97X-D3(BJ)'s ion lacks is moved to ωB97M-V's vertical ionisation energy, as is any that lies above that, and the others keep Hartree–Fock's energies, which are often too deep. The rates depend strongly on those levels, so they're rougher than the peak. It's the total over all the ions that a collision gives, but leaves out excitation followed by autoionisation. Orbitals of like energies are listed together. Atoms beyond Ne have that basis uncontracted, and SBKJC core potentials, after Huo and Kim (Chem. Phys. Lett. 319, 576). Ionisation from those cores is left out.", "on_G₀W₀'s_levels": "The same sum, on ωB97X-D3(BJ)'s orbitals in that basis, with their binding energies from PySCF's G₀W₀ (density-fitted, by analytic continuation), and with no level moved. Each estimates a band of the photoelectron spectrum, without spin–orbit coupling, though beyond about 20 eV a real band often breaks up into satellites. Levels that DFT puts deeper than 40 eV only keep DFT's energies, and are marked so. A level's make-up is Löwdin's, in the free atoms' orbitals. Each spin has levels of its own, which only roughly stand for the ion's multiplets.", "dipole_and_polarisability": "ωB97M-V without its VV10 term, in PySCF, with all electrons in x2c-TZVPPall and diffuse functions. The polarisability is the electronic part alone, from the dipole in small static fields."}, "checks_against_measurements": ["On 1 measured peak cross section of a transition metal's compound, BEB on Hartree–Fock's levels is off by 0.30 Å² (2.0%), but that is too few to judge. BEB on G₀W₀'s levels is off by 9.7%.", "The rates, and the cross sections away from the peak, aren't checked.", "On 23 measured first photoelectron bands of transition metals' compounds (mostly closed shells), G₀W₀ is off by a mean of 0.25 eV (2.6%) and at most 0.7 eV, which passes the limit of 5% that was set beforehand. Their deeper levels aren't checked.", "On 16 measured polarisabilities (of hydrides, halides, three metallocenes and OsO4), ωB97M-V is off by a mean of 0.31 Å³ (3.6%), which passes the limit of 6% that was set beforehand, as do its trends. It had no case like this one, so this counts as unchecked."], "doubts": ["Some of these results are doubtful; see the notes after them."], "vertical_ionisation_energy_eV": {"ωB97M-V": 9.46, "PBE0-D3(BJ)": 9.05, "r²SCAN-D4": 8.86, "B2GP-PLYP-D3(BJ)": 9.28, "CCSD(T)": 9.4}, "Hartree–Fock_orbitals_[binding_eV,kinetic_eV,electrons]": [[10.0, 17.8, 2, "moved to the ionisation energy"], [10.4, 12.6, 6], [11.1, 15.5, 2], [12.0, 20.4, 1], [12.3, 15.5, 1], [18.6, 154.5, 1], [19.0, 172.6, 4], [24.0, 10.7, 3], [24.3, 17.2, 1], [62.4, 92.1, 3], [76.9, 94.7, 3], [101.4, 50.3, 1], [113.5, 51.2, 1]], "BEB_cross_section_Å²": {"10 eV": 0.11, "12 eV": 1.59, "15 eV": 4.47, "20 eV": 7.94, "30 eV": 11.7, "50 eV": 13.7, "70 eV": 13.4, "100 eV": 12.4, "200 eV": 9.19, "500 eV": 5.23, "1000 eV": 3.15}, "its_peak": {"eV": 54, "Å²": 13.7}, "BEB_rate_coefficient_for_Maxwellian_electrons_m³_per_s": {"kT = 2 eV": {"value": 7.4e-16, "with_the_methods'_highest_and_lowest_ionisation_energies": [7.4e-16, 8.5e-16]}, "kT = 3 eV": {"value": 5.4e-15, "with_the_methods'_highest_and_lowest_ionisation_energies": [5.4e-15, 5.9e-15]}, "kT = 5 eV": {"value": 3e-14, "with_the_methods'_highest_and_lowest_ionisation_energies": [3e-14, 3.1e-14]}, "kT = 10 eV": {"value": 1.3e-13, "with_the_methods'_highest_and_lowest_ionisation_energies": [1.3e-13, 1.3e-13]}}, "on_G₀W₀'s_levels": {"G₀W₀_levels_[binding_eV,kinetic_eV,electrons,make-up]": [[9.7, 26.2, 2, "96% I 5p"], [10.0, 12.6, 2, "98% I 5p"], [10.1, 16.9, 2, "92% I 5p"], [10.2, 12.6, 2, "98% I 5p"], [10.7, 15.9, 2, "97% I 5p"], [11.4, 41.2, 1, "55% I 5p, 28% Mn 4s"], [11.9, 19.7, 1, "74% I 5p"], [14.1, 134.5, 1, "79% Mn 3d"], [14.2, 167.7, 4, "98% Mn 3d"], [20.8, 11.0, 3, "95% I 5s"], [21.0, 12.7, 1, "86% I 5s"], [57.2, 92.1, 3, "100% Mn 3p", "DFT's"], [63.8, 94.2, 3, "100% Mn 3p", "DFT's"], [90.2, 50.2, 1, "99% Mn 3s", "DFT's"], [96.2, 51.0, 1, "99% Mn 3s", "DFT's"]], "BEB_cross_section_Å²": {"10 eV": 0.0481, "12 eV": 1.74, "15 eV": 4.58, "20 eV": 8.14, "30 eV": 12.2, "50 eV": 14.4, "70 eV": 14.2, "100 eV": 13.2, "200 eV": 9.96, "500 eV": 5.72, "1000 eV": 3.45}, "its_peak": {"eV": 56, "Å²": 14.4}, "BEB_rate_coefficient_for_Maxwellian_electrons_m³_per_s": {"kT = 2 eV": 7.8e-16, "kT = 3 eV": 5.6e-15, "kT = 5 eV": 3.1e-14, "kT = 10 eV": 1.3e-13}, "agreement": "Its first level, at 9.69 eV, is 1% below ωB97M-V's vertical ionisation energy without its spin–orbit shift. Its peak is 5% above that on Hartree–Fock's levels, and its rate at kT = 3 eV is 4% above theirs."}, "in_ωB97M-V": {"dipole_moment_D": 0.0, "mean_polarisability_Å³": 15.1}, "atoms_in_ωB97X-D3(BJ)_Å": "Mn 0.000 0.000 0.000; I -2.110 0.515 1.250; I 2.109 -0.516 -1.251", "notes_on_the_results": {"doubts": ["The spin–orbit shift, which is only rough for a transition metal's ions, is 0.33 eV for the vertical ionisation energy.", "In ωB97M-V, MnI2⁺ at the neutral's structure is a mixture of spins (⟨S²⟩ is 6.85, against 6.00 for a pure quintet), and no energy is corrected for that."]}, "run_times": ["ωB97X-D3(BJ) relaxations of a neutral species, with its vibrations, and its single points in four functionals and with spin–orbit coupling, and its ions at that structure, its Hartree–Fock orbitals and its dipole in small fields, in PySCF (3 atoms): 621 s on 4 vCPUs (AMD EPYC).", "ωB97X-D3(BJ) single points of a neutral and its cation, with the neutral's Hartree–Fock orbitals and G0W0 levels, in PySCF (3 atoms): 114 s on 4 vCPUs (AMD EPYC)."]}